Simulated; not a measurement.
{"formula": "BaAlF6", "space_group": "Fm-3m", "property": "Bader charges", "method": {"name": "r²SCAN, with Bader's analysis of the density", "program": "our DFT code", "known_error": "In our tests on over 100 crystals, our DFT code's and VASP's mean charges of an element differed by 0.01 e in the median, and by about 0.3 e at most, in perchlorates, where our DFT code's match a calculation with all the electrons."}, "notes": ["A Bader charge is not an oxidation state: in a salt it's usually smaller, and in an alloy it also counts how the atoms share the space.", "Our own script averages the atoms' charges, and gives any maximum of the density on a bond between two like atoms of a non-metal or metalloid to those atoms.", "The remaining notes are on the crystal's structure and ground state.", "By the formula's charges, its anions' p bands have holes, which r²SCAN tends to spread too far. A real crystal would probably trap those, on single anions or between two, and so have a wider gap.", "r²SCAN can choose the wrong magnetic order, or give one to a crystal that really has none."], "caution": "The crystal's structure or ground state is in some doubt; see the notes after the results.", "structure": {"cell": {"a": 8.781}, "sites": [["Ba", "4a", 0, 0, 0], ["Al", "4b", 0.5, 0.5, 0.5], ["F", "24e", 0.2957, 0, 0]], "relaxed_in": "r²SCAN", "starting_structure": "a calculated one from the Alexandria database"}, "values": {"mean_charges_e": {"Ba": 1.79, "Al": 2.64, "F": -0.74}, "mean_basin_volumes_Å3": {"Ba": 26.7, "Al": 3.0, "F": 16.9}}, "ground_state": {"method": "r²SCAN", "program": "our DFT code", "energy_above_hull_meV_per_atom": 193, "magnetic_order": "antiferromagnetic", "kind_of_order_is_decided_in_this_method": false}, "notes_on_the_results": {"notes": ["The basins leave out 22% of the cell, where the density is under 0.001 electrons per bohr³.", "The remaining notes are on the crystal's structure and ground state.", "Another structure of this formula, one from Alexandria in space group R-3m, lies 111 meV per atom below the crystal.", "The magnetic order is undecided, since the lowest states are too close to rank with confidence."]}, "run_times": {"this_property": ["Our DFT code, r²SCAN single point with Bader charges (16 atoms, 256 k-points, spin-polarised): 42 s on 16 vCPUs (Intel Xeon)."]}}